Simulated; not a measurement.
{"material": "amorphous Si₀.₉B₀.₁O₀.₄₃N₁.₀₁ on 4H-SiC", "family": "amorphous insulators on GaN and silicon carbide", "design": {"channel": "4H-SiC", "host": "Si", "guest": "B", "share": 0.1, "nitrogen": 0.7}, "what": "one cell of amorphous Si₀.₉B₀.₁O₀.₄₃N₁.₀₁", "formula": "B5N53O22Si47", "method": "Quenched from the melt with the learned potential PET-MAD, which also gave the vibrations, and relaxed with its cell in r²SCAN (our DFT code). The gap with vibrations is from one snapshot, so its difference from the gap at rest is noisy. A gap is at Γ. It passes over one filled level for every 20 anions, and up to as many empty ones that are spread over fewer than ten atoms. The optical permittivity is from r²SCAN in VASP.", "check_against_measurements": {"summary": "Barriers for holes were compared with 18 photoemission values from three groups, mostly of simple oxides on GaN. A change of insulator within one group's values was 0.63 eV off, against 1.03 eV for predicting no change, but among the metal oxides alone it was hardly better than predicting no change. Barriers for electrons failed the same check (1.6 eV off, no better than no change), and oxynitrides, the interface's own dipole and the other properties are unchecked.", "properties": {"barrier for holes": {"bar": "missed, with an error in a change of 0.63 eV, where 0.5 was allowed and predicting no change gives 1.03", "least_change_taken_as_resolved": "0.65 eV"}}, "failed": {"barrier for electrons": "an error in a change of 1.63 eV, against a bar of 0.50 and 1.60 for predicting no change"}}, "known_limit": "Against 12 measured cases on GaN and SiC, ten of this method's conduction edges were within about 0.8 eV, as often high as low. MgO's was about 3 eV too low, and that of an oxide of Al and Ti 1.5 eV too high. So a change in the barrier for electrons between insulators was no better than predicting none.", "caveats": ["By our own rule, a cell is partly crystallised if its cations' strongest Bragg peak is over half a perfect crystal's. Glassy ones have 0.15 to 0.4 of it, and some lie between.", "The hybrid's gaps of these glasses can miss those of real films by about 2 eV either way. Silica's is 9.9 eV against a measured 8.9 (Afanas'ev and Stesmans, 2000), and MgO's barriers on GaN are 2.3 eV for holes and 0.1 for electrons, against a measured 1.2 and 2.8 (Supardan and colleagues, 2019)."], "quench_ps": 13.8, "partly_crystallised": false, "density_g_cm3": 2.602, "optical_permittivity_zz": 3.276, "gap_ev": {"r2scan": 3.954, "hse06": 4.877, "dielectric_dependent_pbe0": 6.119, "dielectric_dependent_pbe0_with_vibrations": 5.974}, "cations": {"B": {"anions_around": 2.8, "median_bond_angstrom": 1.441}, "Si": {"anions_around": 4.0, "median_bond_angstrom": 1.726}}, "largest_force_left_ev_angstrom": 0.027, "structure_from_learned_potential": {"lattice_angstrom": [[11.631, 0.0, 0.0], [0.0, 11.631, 0.0], [0.0, 0.0, 11.631]], "sites_fractional": [["Si", 0.5517, 0.3655, 0.0776], ["N", 0.3812, 0.335, 0.6505], ["N", 0.6545, 0.7053, 0.1339], ["O", 0.7939, 0.5614, 0.247], ["N", 0.7723, 0.1815, 0.5342], ["N", 0.4058, 0.8436, 0.8935], ["N", 0.7918, 0.8764, 0.9732], ["Si", 0.5844, 0.4778, 0.4106], ["N", 0.443, 0.722, 0.15], ["Si", 0.4102, 0.1953, 0.6908], ["O", 0.4375, 0.6191, 0.8726], ["N", 0.439, 0.4844, 0.4611], ["N", 0.9755, 0.9066, 0.4806], ["N", 0.4962, 0.4995, 0.0577], ["Si", 0.271, 0.8499, 0.8434], ["N", 0.0067, 0.1135, 0.8839], ["Si", 0.2985, 0.0116, 0.2493], ["Si", 0.058, 0.2207, 0.9537], ["Si", 0.5627, 0.8165, 0.1753], ["Si", 0.7542, 0.6716, 0.5276], ["N", 0.4152, 0.0802, 0.9647], ["Si", 0.5411, 0.6074, 0.1521], ["Si", 0.7934, 0.6656, 0.1507], ["Si", 0.491, 0.7358, 0.8202], ["Si", 0.4228, 0.1239, 0.4518], ["Si", 0.3854, 0.5306, 0.9622], ["Si", 0.0283, 0.3981, 0.762], ["O", 0.8134, 0.7524, 0.4237], ["N", 0.6502, 0.0725, 0.9192], ["Si", 0.8068, 0.4585, 0.146], ["Si", 0.9248, 0.6228, 0.7217], ["Si", 0.6899, 0.9776, 0.0219], ["O", 0.5371, 0.2863, 0.9646], ["N", 0.9177, 0.3385, 0.6676], ["Si", 0.5297, 0.157, 0.9135], ["Si", 0.1795, 0.5169, 0.5841], ["B", 0.7767, 0.0534, 0.2462], ["N", 0.7178, 0.1595, 0.2877], ["O", 0.2179, 0.2031, 0.9778], ["O", 0.0252, 0.7073, 0.6718], ["Si", 0.2174, 0.2353, 0.1224], ["N", 0.9253, 0.4393, 0.4261], ["Si", 0.1749, 0.6554, 0.3843], ["N", 0.3895, 0.9995, 0.3699], ["Si", 0.8926, 0.9009, 0.0824], ["O", 0.3455, 0.4193, 0.8857], ["B", 0.9829, 0.5062, 0.3579], ["N", 0.6899, 0.3714, 0.1326], ["O", 0.5369, 0.9257, 0.534], ["N", 0.9291, 0.0858, 0.6097], ["Si", 0.8582, 0.2102, 0.6551], ["Si", 0.3566, 0.3707, 0.5051], ["O", 0.1545, 0.9826, 0.5227], ["Si", 0.6795, 0.2056, 0.4294], ["B", 0.9921, 0.3072, 0.1521], ["N", 0.3725, 0.2575, 0.404], ["N", 0.6484, 0.3462, 0.384], ["N", 0.5352, 0.5544, 0.2886], ["O", 0.1675, 0.3559, 0.7564], ["Si", 0.2959, 0.412, 0.753], ["O", 0.3053, 0.1701, 0.7798], ["O", 0.7727, 0.1681, 0.7574], ["Si", 0.8435, 0.8896, 0.4264], ["Si", 0.3753, 0.2696, 0.2552], ["N", 0.8181, 0.5631, 0.04], ["N", 0.8715, 0.6997, 0.8431], ["N", 0.049, 0.4914, 0.6288], ["O", 0.2832, 0.35, 0.1746], ["Si", 0.1565, 0.9036, 0.1299], ["B", 0.8233, 0.0692, 0.5453], ["Si", 0.1521, 0.6718, 0.9998], ["N", 0.9066, 0.7677, 0.1704], ["N", 0.5872, 0.8668, 0.3045], ["N", 0.2229, 0.6449, 0.52], ["O", 0.0337, 0.604, 0.0123], ["Si", 0.9163, 0.5865, 0.935], ["O", 0.3843, 0.1109, 0.5834], ["N", 0.2143, 0.9809, 0.8862], ["Si", 0.4243, 0.9387, 0.0125], ["N", 0.6265, 0.7558, 0.8427], ["Si", 0.2888, 0.1047, 0.8983], ["N", 0.4518, 0.7073, 0.6715], ["N", 0.5332, 0.1648, 0.7643], ["Si", 0.6489, 0.2856, 0.2454], ["O", 0.0182, 0.3385, 0.8995], ["N", 0.1025, 0.7769, 0.3555], ["N", 0.0407, 0.9218, 0.7447], ["Si", 0.547, 0.6921, 0.5619], ["N", 0.791, 0.0109, 0.129], ["Si", 0.7555, 0.7748, 0.8774], ["N", 0.0574, 0.5822, 0.3036], ["N", 0.5585, 0.923, 0.0724], ["Si", 0.0276, 0.9781, 0.6023], ["N", 0.5076, 0.285, 0.1965], ["N", 0.1543, 0.7605, 0.8864], ["Si", 0.3029, 0.6784, 0.1605], ["O", 0.2232, 0.4136, 0.4976], ["O", 0.8361, 0.9801, 0.3202], ["N", 0.6357, 0.5836, 0.5018], ["N", 0.3073, 0.932, 0.1176], ["N", 0.3001, 0.1504, 0.2068], ["N", 0.0358, 0.9302, 0.0383], ["O", 0.4557, 0.7268, 0.4459], ["O", 0.561, 0.1379, 0.455], ["N", 0.1553, 0.9694, 0.2697], ["Si", 0.3066, 0.6802, 0.6468], ["Si", 0.4961, 0.8939, 0.4042], ["N", 0.2938, 0.628, 0.2992], ["Si", 0.1025, 0.916, 0.4046], ["Si", 0.4196, 0.6013, 0.3702], ["N", 0.918, 0.38, 0.1814], ["B", 0.6359, 0.8984, 0.6011], ["N", 0.1579, 0.7481, 0.1374], ["N", 0.2456, 0.8025, 0.7027], ["N", 0.0715, 0.2349, 0.1077], ["Si", 0.6609, 0.0868, 0.7699], ["O", 0.7663, 0.9657, 0.5182], ["N", 0.6655, 0.775, 0.5915], ["Si", 0.9235, 0.455, 0.5679], ["N", 0.2716, 0.5448, 0.6978], ["Si", 0.1031, 0.789, 0.7466], ["Si", 0.063, 0.9858, 0.8844], ["O", 0.657, 0.9677, 0.6979], ["N", 0.8433, 0.584, 0.6062], ["Si", 0.0345, 0.7171, 0.237], ["N", 0.957, 0.5158, 0.8165], ["N", 0.2745, 0.5972, 0.038]]}, "structure_after_r2scan": {"lattice_angstrom": [[11.62, 0.009, -0.129], [0.009, 11.789, -0.16], [-0.129, -0.16, 11.504]], "sites_fractional": [["Si", 0.5487, 0.3683, 0.078], ["N", 0.3814, 0.3343, 0.6525], ["N", 0.654, 0.7053, 0.1402], ["O", 0.797, 0.5645, 0.2468], ["N", 0.7685, 0.1723, 0.5354], ["N", 0.4052, 0.844, 0.8942], ["N", 0.7922, 0.8751, 0.971], ["Si", 0.5835, 0.477, 0.4144], ["N", 0.4437, 0.7225, 0.1567], ["Si", 0.4105, 0.1969, 0.6928], ["O", 0.437, 0.6218, 0.8749], ["N", 0.4385, 0.4794, 0.4609], ["N", 0.9731, 0.9071, 0.4759], ["N", 0.496, 0.5015, 0.059], ["Si", 0.27, 0.8505, 0.8427], ["N", 0.0012, 0.1073, 0.8834], ["Si", 0.2966, 0.016, 0.2476], ["Si", 0.054, 0.2169, 0.9498], ["Si", 0.5629, 0.8171, 0.1764], ["Si", 0.7534, 0.67, 0.5279], ["N", 0.4156, 0.0792, 0.9658], ["Si", 0.5418, 0.6081, 0.1587], ["Si", 0.7938, 0.6674, 0.152], ["Si", 0.4896, 0.7354, 0.8218], ["Si", 0.4203, 0.1331, 0.4501], ["Si", 0.3861, 0.5346, 0.9624], ["Si", 0.0286, 0.3953, 0.7588], ["O", 0.8108, 0.7491, 0.4225], ["N", 0.6518, 0.0744, 0.9244], ["Si", 0.8062, 0.4622, 0.1427], ["Si", 0.9293, 0.6137, 0.7174], ["Si", 0.6904, 0.9754, 0.0224], ["O", 0.5323, 0.2858, 0.9649], ["N", 0.9204, 0.335, 0.6582], ["Si", 0.5293, 0.1554, 0.9164], ["Si", 0.1779, 0.5152, 0.5841], ["B", 0.7747, 0.0541, 0.248], ["N", 0.7176, 0.162, 0.2855], ["O", 0.2141, 0.2014, 0.9752], ["O", 0.0231, 0.7033, 0.6702], ["Si", 0.2137, 0.2354, 0.1208], ["N", 0.9353, 0.4337, 0.4164], ["Si", 0.1749, 0.6542, 0.3838], ["N", 0.3926, 0.0098, 0.3661], ["Si", 0.8937, 0.9002, 0.0825], ["O", 0.3464, 0.4217, 0.8871], ["B", 0.9848, 0.5037, 0.3479], ["N", 0.6887, 0.3747, 0.1338], ["O", 0.5459, 0.9328, 0.5368], ["N", 0.9257, 0.0814, 0.6144], ["Si", 0.8577, 0.2083, 0.6564], ["Si", 0.3558, 0.3716, 0.5066], ["O", 0.1519, 0.9824, 0.5285], ["Si", 0.6787, 0.2062, 0.4286], ["B", 0.9913, 0.3106, 0.1493], ["N", 0.371, 0.261, 0.4026], ["N", 0.6516, 0.3463, 0.3881], ["N", 0.5345, 0.55, 0.2912], ["O", 0.1685, 0.3574, 0.7545], ["Si", 0.2963, 0.4135, 0.7531], ["O", 0.3069, 0.1708, 0.7808], ["O", 0.7721, 0.1775, 0.7617], ["Si", 0.8389, 0.8847, 0.4248], ["Si", 0.3753, 0.2713, 0.2529], ["N", 0.8168, 0.565, 0.038], ["N", 0.8697, 0.6936, 0.8383], ["N", 0.0477, 0.4915, 0.63], ["O", 0.2817, 0.3494, 0.1724], ["Si", 0.1576, 0.9019, 0.1297], ["B", 0.8195, 0.0626, 0.5495], ["Si", 0.1518, 0.6744, 0.9985], ["N", 0.9071, 0.7702, 0.1714], ["N", 0.5925, 0.871, 0.3074], ["N", 0.2202, 0.6393, 0.521], ["O", 0.0324, 0.6101, 0.012], ["Si", 0.9145, 0.5864, 0.933], ["O", 0.3837, 0.1149, 0.5808], ["N", 0.2135, 0.9817, 0.8841], ["Si", 0.4244, 0.9401, 0.0131], ["N", 0.6255, 0.7531, 0.845], ["Si", 0.2886, 0.1037, 0.8967], ["N", 0.4514, 0.7075, 0.6732], ["N", 0.5339, 0.1613, 0.7659], ["Si", 0.6508, 0.2887, 0.2449], ["O", 0.0176, 0.3315, 0.8923], ["N", 0.1083, 0.778, 0.357], ["N", 0.0373, 0.9166, 0.7438], ["Si", 0.5465, 0.6953, 0.5628], ["N", 0.7937, 0.0086, 0.1314], ["Si", 0.7565, 0.7724, 0.8727], ["N", 0.055, 0.586, 0.3013], ["N", 0.5598, 0.9223, 0.0739], ["Si", 0.0249, 0.9755, 0.6041], ["N", 0.5071, 0.2891, 0.1963], ["N", 0.1543, 0.7626, 0.887], ["Si", 0.3036, 0.6788, 0.1634], ["O", 0.2214, 0.4113, 0.4979], ["O", 0.8247, 0.9825, 0.3288], ["N", 0.6347, 0.5841, 0.5057], ["N", 0.3075, 0.9332, 0.1173], ["N", 0.2971, 0.1522, 0.2049], ["N", 0.0361, 0.928, 0.0375], ["O", 0.4527, 0.7145, 0.4506], ["O", 0.5595, 0.1398, 0.4506], ["N", 0.1561, 0.9695, 0.2715], ["Si", 0.3066, 0.6777, 0.6469], ["Si", 0.5097, 0.9244, 0.4022], ["N", 0.2928, 0.6245, 0.299], ["Si", 0.1029, 0.9161, 0.4054], ["Si", 0.4186, 0.5967, 0.3736], ["N", 0.9195, 0.3864, 0.1762], ["B", 0.6534, 0.9032, 0.5991], ["N", 0.1591, 0.75, 0.1383], ["N", 0.2431, 0.7989, 0.7015], ["N", 0.0678, 0.2352, 0.1053], ["Si", 0.6655, 0.0898, 0.7744], ["O", 0.7631, 0.9552, 0.5263], ["N", 0.6679, 0.7763, 0.5923], ["Si", 0.9252, 0.4512, 0.5593], ["N", 0.2728, 0.5443, 0.6989], ["Si", 0.1016, 0.7865, 0.7449], ["Si", 0.0612, 0.983, 0.885], ["O", 0.6702, 0.9691, 0.7052], ["N", 0.8451, 0.5785, 0.5986], ["Si", 0.0359, 0.7186, 0.2362], ["N", 0.9586, 0.5117, 0.817], ["N", 0.2744, 0.6009, 0.036]]}, "run_times": ["r²SCAN and HSE06 on the channel's crystal in our DFT code (8 atoms): 8 s on 16 vCPUs (Intel Xeon).", "melt, quench and vibrations of the glass with PET-MAD, 6 runs (127 atoms): 2,430 to 2,977 s each on 4 vCPUs (AMD EPYC).", "r²SCAN relaxation of the glass in our DFT code, 5 runs (127 atoms): 113 to 867 s each on 16 vCPUs (AMD EPYC, Intel Xeon).", "levels of the glass in our DFT code, once with HSE06 and twice with dielectric-dependent PBE0, 5 runs (127 atoms): 139 to 190 s each on 16 vCPUs (AMD EPYC).", "r²SCAN relaxation of the glass in our DFT code, with no result: 272 s on 16 vCPUs (AMD EPYC).", "melt and quench of the insulator on the channel with PET-MAD, 10 runs (299 atoms): 1,435 to 1,891 s each on 16 vCPUs (AMD EPYC, Intel Xeon).", "r²SCAN relaxation of the stack in our DFT code, 10 runs (395 atoms): 134 to 508 s each on 16 vCPUs (AMD EPYC, Intel Xeon)."]}